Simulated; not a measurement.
{"step": "CH3CH2CHC* → CH3CHCHC* + H*", "face": "Ru(10-15)", "about": "Part of a network of reactions for the thermal atomic layer deposition of Ru on itself. The slab was cut from the crystal at rev-vdW-DF2's lattice (a = 2.711, c = 4.276 Å), and is 7.2 Å thick, with its lowest 50% of atoms held. It has narrow (0001) terraces, between steps of both close-packed sorts. In rev-vdW-DF2's tests of this slab with Cl, CO and an adatom, a finer k-mesh than the energies' moved an energy of adsorption by up to 0.01 eV (0.6%), a wider cell (where the site was the same) by 0.01 eV (0.6%), and more held layers by 0.13 eV (7.0%), where the percentages are of those energies' mean size.", "method": "Plane-wave PAW DFT in our DFT code. rev-vdW-DF2 made the structures and vibrations, from starts that learned potentials proposed, and r²SCAN+rVV10, optB88-vdW and RPBE are single points on those structures. optB88-vdW is close kin to rev-vdW-DF2, so their agreement shows little, and RPBE has no dispersion, so it binds large fragments too weakly. A star marks what is adsorbed. Each fragment is alone in its cell on a clean face, where a film that grows is crowded and rough. Energies are electronic, with no zero-point energy unless they say so. The slab is Ru80, with its lowest 40 atoms held, in a cell of 1.35 nm² by 25 Å, with a dipole correction. Its k-mesh is 2×2 shifted for structures and 3×3 for energies, which are extrapolated from a Gaussian smearing of 0.2 eV. Each energy had a search for lower electronic states. rev-vdW-DF2's also tested for a magnet, and the other methods have spin only where it found one. Wavenumbers are with the slab held still, so by the reduced mass the stretch of a bond to one of its atoms is too low, by up to about half where that atom is much the lighter. Reactants and products are each at their lowest found, and apart, from runs that aren't among those timed here. Atoms count as bonded within 1.22 times the sum of their covalent radii plus 0.1 Å, and hollows of different stacking aren't told apart.", "search": "The learned potential PET-MAD began 18 scans and 40 guesses with the bonds half made, and refined the lowest, which it also tried at 24 other places. Another learned potential climbed from 32 copies of the lowest tops. DFT tried 1 of the lowest paths, and a lower one may exist. Moves between sites and conformers are taken to be faster than the step. One calculator jumped between all these structures, which is the likely cause of any warning on its trajectory's energy.", "known_errors": ["Against 15 barriers of small molecules on Ru, Rh, Ir and NiAl, derived from measurements (three are those of functionals that match molecular beams, one of them RPBE), the mean absolute error was 0.41 eV (46% of the mean size) in rev-vdW-DF2, 0.50 (55%) in r²SCAN+rVV10, 0.35 (39%) in optB88-vdW and 0.16 (18%) in RPBE. On average rev-vdW-DF2 put the 7 from the gas 0.56 eV (77%) too low, the 5 splittings on the surface 0.29 eV (31%) too low and the 3 recombinations 0.28 eV (22%) too high. In rev-vdW-DF2, 29 differences between them of over 0.2 eV (0.87 on average) were 58% off, and 86% had the right sign. So rev-vdW-DF2 missed our pass mark (0.2 eV and 25%, with differences under 50% off and 85% right in sign). RPBE met it. Trends between faces are barely tested. No measured case had a halogen, a precursor or a large ligand, or was on Mo or a silicide.", "A random 162 steps were searched again on PET-MAD alone, about three times as hard and from another seed. In rev-vdW-DF2 its top was over 0.1 eV lower (about 14% of a typical barrier) in 24, and that much higher in 11. Only 10 of the lower ones were converged saddles that lead to the products, and those were at most 0.5 eV lower.", "As a test of the program alone, VASP made r²SCAN+rVV10 single points on the same structures for 1099 steps of smaller fragments without spin. Its barriers differed from our DFT code's by a mean 0.004 eV (0.6% of their mean size), and by at most 0.03."], "outcome": "The top is a saddle that was converged on DFT's forces, with a negative curvature along its mode. DFT relaxations from its two sides gave the structures before and after it. Those could stop at 0.05 eV/Å, so either may be a shelf and no true minimum.", "top_above_the_reactants_eV": {"rev-vdW-DF2": 0.08, "r²SCAN+rVV10": 0.06, "optB88-vdW": 0.16, "RPBE": 0.28, "range": "0.22 eV, 152% of their mean size (0.10 eV without RPBE)"}, "reaction_energy_eV": {"rev-vdW-DF2": -0.6, "r²SCAN+rVV10": -0.67, "optB88-vdW": -0.56, "RPBE": -0.49, "range": "0.18 eV, 31% of their mean size (0.11 eV without RPBE)", "signs": "agree"}, "rates": {"about": "By transition-state theory, at kT/h over the highest in free energy of the top and the two sides, with no tunnelling, diffusion or count of equivalent paths. Where two fragments meet, a constant is per site, and is to be multiplied by both coverages. The adsorbate's atoms vibrate harmonically on a rigid slab, with imaginary modes and those under 50 cm⁻¹ raised to that, which understates the entropy of what is loosely bound.", "°C": [200, 300, 400], "forward": {"rev-vdW-DF2_zero_point_change_to_the_top_eV": -0.13, "rev-vdW-DF2_prefactor_over_the_top_at_300_°C_per_s": "1.7e+12", "log10_rate_constant_per_s": {"rev-vdW-DF2": [12.7, 12.7, 12.7], "r²SCAN+rVV10": [12.9, 12.8, 12.8], "optB88-vdW": [11.9, 12.0, 12.1], "RPBE": [10.5, 10.9, 11.1], "range": [2.4, 1.9, 1.7], "range_without_RPBE": [1.0, 0.8, 0.7]}}, "backward": {"rev-vdW-DF2_zero_point_change_to_the_top_eV": 0.0, "rev-vdW-DF2_prefactor_over_the_top_at_300_°C_per_s": "3.5e+12", "log10_rate_constant_per_s": {"rev-vdW-DF2": [5.3, 6.6, 7.5], "r²SCAN+rVV10": [4.8, 6.2, 7.1], "optB88-vdW": [4.9, 6.3, 7.2], "RPBE": [4.3, 5.7, 6.8], "range": [1.0, 0.9, 0.7], "range_without_RPBE": [0.5, 0.4, 0.4]}}}, "in_rev-vdW-DF2": {"apart": {"CH3CH2CHC*": "C to 3 Ru; C to 2 Ru; H to 1 Ru", "CH3CHCHC*": "C to 3 Ru; C to 2 Ru; C to 1 Ru", "H*": "H to 2 Ru"}, "along_the_path": {"before": {"eV_against_the_top_on_the_structures_mesh": -0.09, "parting_C4–H5_Å": 1.2, "bonded": "C to 3 Ru; C to 2 Ru; C to 1 Ru; H to 1 Ru"}, "top": {"eV_against_the_top_on_the_structures_mesh": 0.0, "parting_C4–H5_Å": 1.47, "bonded": "C to 3 Ru; C to 2 Ru; C to 1 Ru; H to 1 Ru"}, "after": {"eV_against_the_top_on_the_structures_mesh": -0.55, "parting_C4–H5_Å": 2.87, "bonded": "C to 3 Ru; C to 2 Ru; C to 1 Ru; H to 3 Ru"}}, "at_the_top": {"bonds_to_the_slab_Å": {"C1–Ru(s)": [2.04, 2.05, 2.05], "C2–Ru(s)": [2.25, 2.42], "C4–Ru(s)": [2.28], "H5–Ru(s)": [1.74]}, "own_bonds_Å": {"C1–C2": 1.46, "C2–C4": 1.48, "C4–C7": 1.52}, "bader_charge_e": -0.69, "bader_charges_e": {"C1": -0.49, "C2": -0.18, "C4": -0.07, "C7": 0.04}, "work_function_eV": {"clean": 4.87, "with_it": 4.47}, "d_band_centre_of_the_bonded_atoms_when_clean_eV": -1.45, "largest_move_of_a_slab_atom_Å": 0.14, "wavenumbers_cm-1": "779i 101 138 180 220 303 343 395 420 461 581 651 797 888 980 1024 1037 1093 1130 1231 1307 1346 1413 1419 1688 2573 2912 2977 3002 3012", "structure_Å": "C1 0.00 0.00 -0.04; C2 1.02 0.04 1.00; H3 1.19 1.04 1.50; C4 1.43 -1.10 1.85; H5 2.31 -2.12 1.26; H6 2.07 -0.77 2.68; C7 0.38 -2.11 2.29; H8 -0.16 -2.53 1.43; H9 -0.35 -1.60 2.95; H10 0.84 -2.94 2.84; Ru(s) 0.44 -1.35 -1.51; Ru(s) 0.15 1.44 -1.49; Ru(s) -1.95 -0.20 -0.63; Ru(s) 2.68 -1.05 -0.05; Ru(s) 2.43 1.67 -0.10"}}, "run_times": ["a search for a fragment's poses with the learned potential PET-MAD (90 atoms): 453 s on 16 vCPUs (Intel Xeon).", "a search for a step's saddles with the learned potential PET-MAD (90 atoms): 414 s on 16 vCPUs (Intel Xeon).", "rev-vdW-DF2 search for a saddle and its ends in our DFT code, with the learned potential PET-MAD choosing the steps (90 atoms): 605 s on 16 vCPUs (AMD EPYC).", "rev-vdW-DF2 relaxation of a slab in our DFT code (80 atoms): 45 s on 16 vCPUs (AMD EPYC).", "rev-vdW-DF2 single point on a slab in our DFT code, with a search for lower electronic states, 3 runs (80 to 90 atoms): 31 to 426 s each on 16 vCPUs (AMD EPYC).", "r²SCAN+rVV10 single point on a slab in our DFT code, with a search for lower electronic states, 2 runs (80 to 90 atoms): 170 to 250 s each on 16 vCPUs (AMD EPYC).", "optB88-vdW single point on a slab in our DFT code, with a search for lower electronic states, 2 runs (80 to 90 atoms): 45 to 150 s each on 16 vCPUs (AMD EPYC, Intel Xeon).", "RPBE single point on a slab in our DFT code, with a search for lower electronic states, 2 runs (80 to 90 atoms): 39 to 82 s each on 16 vCPUs (AMD EPYC).", "searches for saddles and their ends with a learned potential, and not DFT (90 atoms): 15 s on one shared H100.", "rev-vdW-DF2 force constants of an adsorbate by finite differences in our DFT code, 2 runs (90 atoms): 1,134 to 2,491 s each on 16 vCPUs (Intel Xeon)."]}